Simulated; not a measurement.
{"series": "Wet etching of MoO₂(OH)–OMoO₂OH, with 3 further water molecules", "what_changes": "the etchant", "about": "These values are gathered from the members' own records, and the series may have further members that aren't given here. A pair of members is compared in the methods that have both. The methods disagree on it if two put it in opposite orders, each by more than any stated margin, and it's otherwise too close to tell if one is within that margin. Signs are counted likewise. A percentage is null where the mean size is within the margin. Agreement between methods doesn't show that they're right.", "quantities": [{"quantity": "the free-energy barrier at 25 °C, in kJ/mol, as the largest rise from the separate reactants, their complex or an intermediate", "methods_and_checks": ["Each cluster is a free molecule, whose name gives the bond that breaks after a dash, or as atoms 1 and 2 of its SMILES, and one step's rate isn't a film's etch rate. The functionals' values are def2-TZVPD single points by PySCF 2.15.1, in SMD water unless another continuum is named, on B3LYP-D4's structures, which a learned potential proposed, and with B3LYP-D4's vibrations. Any CCSD(T) is Psi4 1.11's DLPNO, with MP2's correction to the basis limit and ωB97M-V's solvation. The separate reactants are the cluster alone, and the etchant with its waters, each at 1 mol/L but for water, which is pure. Every method's barrier is along the path whose top is the lowest found by ωB97M-V, though it may start from a minimum beside that path, and every method's highest free energy is on that same path, which needn't be the lowest by the other methods. These calculations missed their check against measurements. ωB97M-V's barriers are 13 kJ/mol (17%) off on average for molecules in water, and order 49 of 53 clearly different pairs rightly, but its differences are about as far off as the measured ones are large. Against films' etch rates it's 27 kJ/mol (30%) off for Si, Ge and their compounds, and 44 (54%) too low for metals' oxides. It orders only 24 of 35 clear pairs of films rightly, and wrongly makes nitride faster than silica in dilute HF, and Ge slower than Si in H₂O₂.", "A metal starts with at most four neighbours here, fewer than it has in many solids, and so may react far more easily than its film. Its levels include its uptake of water, which is taken to be fast, so they aren't like for like with a nonmetal's. It can take up only the case's own few waters, which it shares with any second metal, so it may still have too few.", {"for": ["OH⁻", "H₃O⁺ (hydrolysis)", "water, helped by NH₃"], "about": "Water's own path also runs in such a bath, so a barrier above water's doesn't mean that this etchant slows the step."}, {"for": ["two HF", "HF with H₃O⁺", "HF₂⁻ with NH₄⁺", "H₂SO₄", "HCl", "HBr"], "about": "The etchant's parts start together, and the cost of bringing them together from a dilute bath is left out."}], "members": [{"member": "water", "note": "Hydrolysis.", "ωB97M-V": 35.4, "PBE0-D3(BJ)": 26.7, "r²SCAN-D4": 24.6, "LC-ωPBE-D3(BJ)": 30.9, "ωB97M-V in C-PCM": 43.3}, {"member": "OH⁻", "note": "Hydrolysis.", "ωB97M-V": 29.8, "PBE0-D3(BJ)": 16.6, "LC-ωPBE-D3(BJ)": 26.6, "CCSD(T)": 46.4, "ωB97M-V in C-PCM": 38.9}, {"member": "H₃O⁺ (hydrolysis)", "note": "Hydrolysis.", "ωB97M-V": 48.1, "PBE0-D3(BJ)": 66.7, "r²SCAN-D4": 54.8, "LC-ωPBE-D3(BJ)": 54.7, "ωB97M-V in C-PCM": 34.8}, {"member": "HF", "note": "Binding first.", "ωB97M-V": 37.8, "PBE0-D3(BJ)": 38.8, "r²SCAN-D4": 28.7, "LC-ωPBE-D3(BJ)": 38.2, "CCSD(T)": 46.1, "ωB97M-V in C-PCM": 44.0}, {"member": "F⁻", "note": "Binding first.", "ωB97M-V": 35.6, "PBE0-D3(BJ)": 26.1, "LC-ωPBE-D3(BJ)": 31.9, "CCSD(T)": 53.9, "ωB97M-V in C-PCM": 40.1}, {"member": "HF₂⁻", "note": "Binding first. Its record lists a doubt.", "ωB97M-V": 26.0, "PBE0-D3(BJ)": 28.8, "r²SCAN-D4": 29.2, "LC-ωPBE-D3(BJ)": 25.4, "ωB97M-V in C-PCM": 45.5}, {"member": "two HF", "note": "Binding first. Its zero leaves out the coming together of HF and HF from a dilute bath, whose free energy is +4 kJ/mol by ωB97M-V at 1 mol/L, from three waters round each. Its record lists a doubt.", "ωB97M-V": 21.6, "PBE0-D3(BJ)": 37.5, "r²SCAN-D4": 29.0, "LC-ωPBE-D3(BJ)": 25.6, "ωB97M-V in C-PCM": 35.0}, {"member": "HF with H₃O⁺", "note": "Binding first. Its zero leaves out the coming together of HF and H₃O⁺ from a dilute bath, whose free energy is +21 kJ/mol by ωB97M-V at 1 mol/L, from three waters round each. Its record lists a doubt.", "ωB97M-V": 33.5, "PBE0-D3(BJ)": 43.4, "r²SCAN-D4": 34.4, "LC-ωPBE-D3(BJ)": 32.8}, {"member": "HF₂⁻ with NH₄⁺", "note": "Binding first. Its zero leaves out the coming together of HF₂⁻ and NH₄⁺ from a dilute bath, whose free energy is +11 kJ/mol by ωB97M-V at 1 mol/L, from three waters round each. Its record lists a doubt.", "ωB97M-V": 42.2, "PBE0-D3(BJ)": 29.4, "r²SCAN-D4": 28.6, "ωB97M-V in C-PCM": 63.0}, {"member": "H₃PO₄", "note": "Binding first.", "ωB97M-V": 35.7, "PBE0-D3(BJ)": 36.0, "r²SCAN-D4": 31.3, "LC-ωPBE-D3(BJ)": 34.7, "ωB97M-V in C-PCM": 43.4}, {"member": "H₂PO₄⁻", "note": "Binding first. Its record lists a doubt.", "ωB97M-V": 31.7, "LC-ωPBE-D3(BJ)": 33.8, "ωB97M-V in C-PCM": 34.6}, {"member": "H₂SO₄", "note": "Binding first. Its zero leaves out the coming together of HSO₄⁻ and H₃O⁺ from a dilute bath, whose free energy is +21 kJ/mol by ωB97M-V at 1 mol/L, from three waters round each.", "ωB97M-V": 39.6, "PBE0-D3(BJ)": 53.6, "r²SCAN-D4": 41.0, "LC-ωPBE-D3(BJ)": 41.4, "ωB97M-V in C-PCM": 50.6}, {"member": "HCl", "note": "Binding first. Its zero leaves out the coming together of Cl⁻ and H₃O⁺ from a dilute bath, whose free energy is +22 kJ/mol by ωB97M-V at 1 mol/L, from three waters round each.", "ωB97M-V": 40.7, "PBE0-D3(BJ)": 44.4, "r²SCAN-D4": 34.7, "LC-ωPBE-D3(BJ)": 44.0, "ωB97M-V in C-PCM": 30.6}, {"member": "HBr", "note": "Binding first. Its zero leaves out the coming together of Br⁻ and H₃O⁺ from a dilute bath, whose free energy is +25 kJ/mol by ωB97M-V at 1 mol/L, from three waters round each. Its record lists a doubt.", "ωB97M-V": 44.6, "PBE0-D3(BJ)": 55.9, "r²SCAN-D4": 48.3, "LC-ωPBE-D3(BJ)": 46.9, "ωB97M-V in C-PCM": 48.2}, {"member": "Cl⁻", "note": "Binding first. Its record lists a doubt.", "ωB97M-V": 41.8, "PBE0-D3(BJ)": 24.8, "r²SCAN-D4": 29.3, "LC-ωPBE-D3(BJ)": 40.1, "ωB97M-V in C-PCM": 55.3}, {"member": "NH₃", "note": "Binding first. Its record lists a doubt.", "ωB97M-V": 56.0, "PBE0-D3(BJ)": 90.9, "r²SCAN-D4": 79.7, "LC-ωPBE-D3(BJ)": 67.5, "ωB97M-V in C-PCM": 55.4}, {"member": "water, helped by NH₃", "note": "Hydrolysis.", "ωB97M-V": 32.1, "PBE0-D3(BJ)": 43.9, "r²SCAN-D4": 32.9, "LC-ωPBE-D3(BJ)": 36.3, "ωB97M-V in C-PCM": 29.1}, {"member": "NH₂OH, by its O", "note": "Binding first.", "ωB97M-V": 35.3, "PBE0-D3(BJ)": 34.2, "r²SCAN-D4": 36.1, "LC-ωPBE-D3(BJ)": 36.0, "ωB97M-V in C-PCM": 41.5}, {"member": "HO₂⁻, keeping its O–O bond", "note": "Binding first. Its record lists a doubt.", "ωB97M-V": 50.6, "PBE0-D3(BJ)": 70.7, "r²SCAN-D4": 62.7, "LC-ωPBE-D3(BJ)": 55.5, "ωB97M-V in C-PCM": 52.9}, {"member": "acetic acid", "note": "Binding first.", "ωB97M-V": 42.1, "PBE0-D3(BJ)": 36.9, "r²SCAN-D4": 34.6, "LC-ωPBE-D3(BJ)": 40.7, "ωB97M-V in C-PCM": 57.3}, {"member": "oxalic acid", "note": "Binding first. Its record lists a doubt.", "ωB97M-V": 33.8, "PBE0-D3(BJ)": 38.9, "r²SCAN-D4": 34.4, "LC-ωPBE-D3(BJ)": 36.8, "ωB97M-V in C-PCM": 34.7}]}, {"quantity": "the path's highest free energy above the separate reactants at 25 °C, in kJ/mol", "methods_and_checks": ["Each cluster is a free molecule, whose name gives the bond that breaks after a dash, or as atoms 1 and 2 of its SMILES, and one step's rate isn't a film's etch rate. The functionals' values are def2-TZVPD single points by PySCF 2.15.1, in SMD water unless another continuum is named, on B3LYP-D4's structures, which a learned potential proposed, and with B3LYP-D4's vibrations. Any CCSD(T) is Psi4 1.11's DLPNO, with MP2's correction to the basis limit and ωB97M-V's solvation. The separate reactants are the cluster alone, and the etchant with its waters, each at 1 mol/L but for water, which is pure. Every method's barrier is along the path whose top is the lowest found by ωB97M-V, though it may start from a minimum beside that path, and every method's highest free energy is on that same path, which needn't be the lowest by the other methods. These calculations missed their check against measurements. ωB97M-V's barriers are 13 kJ/mol (17%) off on average for molecules in water, and order 49 of 53 clearly different pairs rightly, but its differences are about as far off as the measured ones are large. Against films' etch rates it's 27 kJ/mol (30%) off for Si, Ge and their compounds, and 44 (54%) too low for metals' oxides. It orders only 24 of 35 clear pairs of films rightly, and wrongly makes nitride faster than silica in dilute HF, and Ge slower than Si in H₂O₂.", "A metal starts with at most four neighbours here, fewer than it has in many solids, and so may react far more easily than its film. Its levels include its uptake of water, which is taken to be fast, so they aren't like for like with a nonmetal's. It can take up only the case's own few waters, which it shares with any second metal, so it may still have too few.", {"for": ["OH⁻", "H₃O⁺ (hydrolysis)", "water, helped by NH₃"], "about": "Water's own path also runs in such a bath, so a barrier above water's doesn't mean that this etchant slows the step."}, {"for": ["two HF", "HF with H₃O⁺", "HF₂⁻ with NH₄⁺", "H₂SO₄", "HCl", "HBr"], "about": "The etchant's parts start together, and the cost of bringing them together from a dilute bath is left out."}], "members": [{"member": "water", "ωB97M-V": 24.6, "PBE0-D3(BJ)": 20.9, "r²SCAN-D4": 6.0, "LC-ωPBE-D3(BJ)": 21.4, "ωB97M-V in C-PCM": 14.9}, {"member": "OH⁻", "ωB97M-V": -63.3, "PBE0-D3(BJ)": -71.2, "LC-ωPBE-D3(BJ)": -59.8, "CCSD(T)": -51.1, "ωB97M-V in C-PCM": -91.9}, {"member": "H₃O⁺ (hydrolysis)", "ωB97M-V": 48.1, "PBE0-D3(BJ)": 66.7, "r²SCAN-D4": 54.8, "LC-ωPBE-D3(BJ)": 54.7, "ωB97M-V in C-PCM": 34.8}, {"member": "HF", "ωB97M-V": 29.1, "PBE0-D3(BJ)": 38.3, "r²SCAN-D4": 19.5, "LC-ωPBE-D3(BJ)": 33.0, "CCSD(T)": 34.3, "ωB97M-V in C-PCM": 19.0}, {"member": "F⁻", "ωB97M-V": -6.9, "PBE0-D3(BJ)": -18.5, "r²SCAN-D4": -31.4, "LC-ωPBE-D3(BJ)": -2.5, "CCSD(T)": 1.6, "ωB97M-V in C-PCM": -29.8}, {"member": "HF₂⁻", "PBE0-D3(BJ)": -1.6, "r²SCAN-D4": -18.3, "LC-ωPBE-D3(BJ)": 17.7, "ωB97M-V in C-PCM": 7.1}, {"member": "two HF", "ωB97M-V": 18.1, "PBE0-D3(BJ)": 34.3, "r²SCAN-D4": 17.5, "LC-ωPBE-D3(BJ)": 23.0, "ωB97M-V in C-PCM": 1.8}, {"member": "HF with H₃O⁺", "ωB97M-V": 15.8, "PBE0-D3(BJ)": 43.4, "r²SCAN-D4": 27.2, "LC-ωPBE-D3(BJ)": 21.1, "ωB97M-V in C-PCM": 14.6}, {"member": "HF₂⁻ with NH₄⁺", "ωB97M-V": 17.2, "PBE0-D3(BJ)": 1.8, "r²SCAN-D4": -2.9, "LC-ωPBE-D3(BJ)": 16.3, "ωB97M-V in C-PCM": 5.0}, {"member": "H₃PO₄", "ωB97M-V": 21.4, "PBE0-D3(BJ)": 18.4, "r²SCAN-D4": 6.5, "LC-ωPBE-D3(BJ)": 16.3}, {"member": "H₂PO₄⁻", "ωB97M-V": -6.7, "LC-ωPBE-D3(BJ)": -12.4, "ωB97M-V in C-PCM": -36.9}, {"member": "H₂SO₄", "ωB97M-V": 29.3, "PBE0-D3(BJ)": 53.6, "r²SCAN-D4": 37.1, "LC-ωPBE-D3(BJ)": 32.8, "ωB97M-V in C-PCM": 7.2}, {"member": "HCl", "ωB97M-V": 21.7, "PBE0-D3(BJ)": 35.0, "r²SCAN-D4": 20.5, "LC-ωPBE-D3(BJ)": 27.5, "ωB97M-V in C-PCM": -10.8}, {"member": "HBr", "ωB97M-V": 35.3, "PBE0-D3(BJ)": 55.9, "r²SCAN-D4": 42.2, "LC-ωPBE-D3(BJ)": 38.5, "ωB97M-V in C-PCM": 23.4}, {"member": "Cl⁻", "ωB97M-V": 34.4, "PBE0-D3(BJ)": 21.6, "r²SCAN-D4": 7.7, "LC-ωPBE-D3(BJ)": 35.2, "ωB97M-V in C-PCM": 12.1}, {"member": "NH₃", "ωB97M-V": 11.7, "PBE0-D3(BJ)": 21.7, "r²SCAN-D4": 6.4, "LC-ωPBE-D3(BJ)": 16.2, "ωB97M-V in C-PCM": -4.4}, {"member": "water, helped by NH₃", "ωB97M-V": -21.1, "PBE0-D3(BJ)": -37.1, "r²SCAN-D4": -50.6, "LC-ωPBE-D3(BJ)": -26.6, "ωB97M-V in C-PCM": -34.0}, {"member": "NH₂OH, by its O", "ωB97M-V": 3.6, "PBE0-D3(BJ)": 0.9, "r²SCAN-D4": -11.9, "LC-ωPBE-D3(BJ)": 2.2, "ωB97M-V in C-PCM": -11.2}, {"member": "HO₂⁻, keeping its O–O bond", "ωB97M-V": -33.0, "PBE0-D3(BJ)": -34.1, "r²SCAN-D4": -51.3, "LC-ωPBE-D3(BJ)": -27.6, "ωB97M-V in C-PCM": -63.0}, {"member": "acetic acid", "ωB97M-V": 31.7, "PBE0-D3(BJ)": 36.1, "r²SCAN-D4": 18.4, "LC-ωPBE-D3(BJ)": 31.0, "ωB97M-V in C-PCM": 24.9}, {"member": "oxalic acid", "ωB97M-V": 25.9, "PBE0-D3(BJ)": 38.4, "r²SCAN-D4": 21.6, "LC-ωPBE-D3(BJ)": 25.9, "ωB97M-V in C-PCM": 13.0}]}, {"quantity": "the free energy of the whole reaction with the neutral reagent, between separate molecules with no explicit water at 25 °C, in kJ/mol", "methods_and_checks": ["Each cluster is a free molecule, whose name gives the bond that breaks after a dash, or as atoms 1 and 2 of its SMILES, and one step's rate isn't a film's etch rate. The functionals' values are def2-TZVPD single points by PySCF 2.15.1, in SMD water unless another continuum is named, on B3LYP-D4's structures, which a learned potential proposed, and with B3LYP-D4's vibrations. Any CCSD(T) is Psi4 1.11's DLPNO, with MP2's correction to the basis limit and ωB97M-V's solvation. The separate reactants are the cluster alone, and the etchant with its waters, each at 1 mol/L but for water, which is pure.", "Against eight measured equilibria, ωB97M-V's net reactions are 28 kJ/mol (109%) too favourable for the four in which HF replaces a borate's OH, and 6 (47%) off on average for the rest.", {"for": ["HF"], "about": "Against the NBS tables (Wagman et al., J. Phys. Chem. Ref. Data 11, Suppl. 2, 1982), ωB97M-V in SMD hydrates a lone HF 14 kJ/mol (43%) too weakly, and a water 4 kJ/mol (16%) too strongly, which by itself makes the side with HF too high."}], "members": [{"member": "water", "ωB97M-V": 1.7, "PBE0-D3(BJ)": 5.8, "r²SCAN-D4": 2.4, "LC-ωPBE-D3(BJ)": 6.6, "CCSD(T)": 15.6, "ωB97M-V in C-PCM": -2.0}, {"member": "HF", "ωB97M-V": -15.1, "PBE0-D3(BJ)": -8.4, "r²SCAN-D4": -15.9, "LC-ωPBE-D3(BJ)": -12.6, "CCSD(T)": 0.5, "ωB97M-V in C-PCM": -13.3}, {"member": "H₃PO₄", "ωB97M-V": 11.1, "PBE0-D3(BJ)": 13.2, "r²SCAN-D4": 13.8, "LC-ωPBE-D3(BJ)": 11.1, "ωB97M-V in C-PCM": 16.7}, {"member": "H₂SO₄", "ωB97M-V": 17.0, "PBE0-D3(BJ)": 20.4, "r²SCAN-D4": 20.6, "LC-ωPBE-D3(BJ)": 17.7, "CCSD(T)": 22.5, "ωB97M-V in C-PCM": 20.1}, {"member": "HCl", "ωB97M-V": -11.8, "PBE0-D3(BJ)": -12.9, "r²SCAN-D4": -12.8, "LC-ωPBE-D3(BJ)": -4.0, "CCSD(T)": -7.6, "ωB97M-V in C-PCM": -15.2}, {"member": "HBr", "ωB97M-V": -14.4, "PBE0-D3(BJ)": -17.0, "r²SCAN-D4": -15.0, "LC-ωPBE-D3(BJ)": -6.2, "CCSD(T)": -13.6, "ωB97M-V in C-PCM": -19.6}, {"member": "NH₃", "note": "The form of [NH2][Mo](=[O])(=[O])[OH] that is used has NH₃(Mo) and O(Mo) in place of the named form's NH₂(Mo) and OH(Mo), since none was found that is clearly lower by ωB97M-V.", "ωB97M-V": 1.0, "PBE0-D3(BJ)": 1.1, "r²SCAN-D4": 3.0, "LC-ωPBE-D3(BJ)": 3.3, "CCSD(T)": -4.5, "ωB97M-V in C-PCM": 2.7}, {"member": "NH₂OH, by its O", "ωB97M-V": -22.9, "PBE0-D3(BJ)": -23.5, "r²SCAN-D4": -28.9, "LC-ωPBE-D3(BJ)": -22.0, "CCSD(T)": -16.1, "ωB97M-V in C-PCM": -34.0}, {"member": "H₂O₂, keeping its O–O bond", "ωB97M-V": 16.4, "PBE0-D3(BJ)": 19.3, "r²SCAN-D4": 7.5, "LC-ωPBE-D3(BJ)": 24.3, "CCSD(T)": 25.4, "ωB97M-V in C-PCM": 11.2}, {"member": "acetic acid", "ωB97M-V": 29.5, "PBE0-D3(BJ)": 33.3, "r²SCAN-D4": 30.5, "LC-ωPBE-D3(BJ)": 33.6, "CCSD(T)": 36.2, "ωB97M-V in C-PCM": 27.7}, {"member": "oxalic acid", "ωB97M-V": 28.1, "PBE0-D3(BJ)": 31.4, "r²SCAN-D4": 30.1, "LC-ωPBE-D3(BJ)": 31.0, "CCSD(T)": 34.2, "ωB97M-V in C-PCM": 30.1}]}]}